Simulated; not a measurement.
{"formula": "Rb2SeO4", "space_group": "Pnma", "property": "lattice thermal conductivity", "of": {"temperature_K": 600}, "method": {"name": "the phonons' Boltzmann equation with three-phonon, four-phonon and isotope scattering, and wave-like tunnelling between branches, on forces from r²SCAN", "program": "The DFT code, phono3py 4.13 and FourPhonon 1.3, with our own scripts for the force constants", "known_error": "In our tests near 300 K, some in PBEsol, crystals that were too anharmonic for this method or had imaginary modes came out at 0.3 to 4 times the measured value."}, "notes": ["An element's sites are numbered in the order in which the structure lists them.", "Wavevectors q are in the reciprocal axes of the conventional cell.", "The remaining notes are on the crystal's structure and ground state.", "The gap in r²SCAN is typically 20 to 30% too narrow, by our tests."], "caution": "Some of these results are doubtful; see the notes after them.", "structure": {"cell": {"a": 7.99, "b": 6.145, "c": 10.8}, "sites": [["Rb", "4c", 0.0107, 0.25, 0.2038], ["Rb", "4c", 0.3304, 0.25, 0.9111], ["Se", "4c", 0.2702, 0.25, 0.5791], ["O", "4c", 0.2001, 0.25, 0.435], ["O", "4c", 0.4759, 0.25, 0.5826], ["O", "8d", 0.1979, 0.0308, 0.6494]], "relaxed_in": "r²SCAN", "starting_structure": "a measured one from the Crystallography Open Database"}, "values": {"conductivity_W_per_m_K": null}, "ground_state": {"method": "r²SCAN", "program": "dft", "energy_above_hull_meV_per_atom": 0, "magnetic_order": "none"}, "notes_on_the_results": {"notes": ["The conductivity isn't settled, since the calculation gives its phonons a mean width of 58.9% of their frequencies, counting none as over 100%, which is too wide for the method, whose limit is 8%. That width may be the method's error, since the crystal has stiff bonds, with phonons up to 907 cm⁻¹, and where such bonds swing, as in a molecular ion, this method can overstate four-phonon scattering. Without four-phonon scattering, whose calculated rates are unsure once they are so high, the mean width would be 7.4%. The fitted force constants give no imaginary phonon.", "The solution itself came to 0.63 W/(m K), as a mean over directions. That and the figures below may be far off, and count as no values. In our tests, crystals that were too anharmonic mostly came out at 0.4 to 0.9 times their measured conductivities, but CuI at 4 times. The force constants were fitted to the forces in 50 randomly displaced supercells, with Born charges found by perturbation theory with r²SCAN.", "By direction, the solution came to 0.63 W/(m K) along a, 0.64 along b and 0.60 along c.", "The heat capacity is 2.03 MJ/(m³ K). In displacements as large as classical thermal motion's, the cubic forces are 26% of the harmonic ones. The strongest bonds set that figure, which says little of a loosely held atom. Over all the modes, most of which carry little heat, the phonons' widths are on average 58.9% of their frequencies, and would be 7.4% without four-phonon scattering. Four-phonon collisions make 67% of the scattering of those that carry the heat.", "Half of the heat is carried by phonons below 35 cm⁻¹, and nine tenths below 401, in a spectrum that reaches 907 and whose widest gap runs from 429 to 836. Half is carried by free paths of over 0.44 nm, in modes that hold 0.97% of the heat capacity. Half is carried by phonons that are faster than 1.6 km/s, and half by those that live longer than 0.34 ps. These medians follow whichever modes still carry the heat, so more scattering can raise them.", "By frequency, in steps of 50 cm⁻¹ from zero, the shares of the heat are 66, 14, 6, 0, 0, 0, 3, 2 and 10%, with 1% above 450. By branch, counted from the lowest at each wavevector, the first 6 carry 17, 32, 9, 5, 3 and 1%, and the other 78 together 33%.", "These are the 8 modes with the largest shares of the heat on this mesh of 175 wavevectors, each with its number of equivalent wavevectors, its frequency, speed and lifetime, and their joint share: branch 2 at q = (1/5, 0, 0), ×2, 16 cm⁻¹, 1.9 km/s, 4.4 ps, 8.6%; branch 2 at q = (0, 0, 1/5), ×2, 12 cm⁻¹, 1.9 km/s, 5.0 ps, 6.5%; branch 3 at q = (0, 0, 1/5), ×2, 21 cm⁻¹, 3.4 km/s, 0.78 ps, 3.1%; branch 1 at q = (0, 1/7, 1/5), ×4, 18 cm⁻¹, 1.8 km/s, 0.89 ps, 2.2%; branch 2 at q = (0, 1/7, 1/5), ×4, 19 cm⁻¹, 1.8 km/s, 0.84 ps, 2.2%; branch 2 at q = (1/5, 0, 1/5), ×4, 21 cm⁻¹, 1.9 km/s, 0.74 ps, 2.2%; branch 2 at q = (0, 1/7, 0), ×2, 15 cm⁻¹, 1.9 km/s, 1.2 ps, 2.1%; branch 4 at q = (1/5, 0, 1/5), ×4, 36 cm⁻¹, 3.2 km/s, 0.23 ps, 2.0%. The modes nearest Γ also stand for the longer waves that the mesh misses, so their shares, and those of the lowest frequencies, depend on the mesh. The four-phonon rates are sampled at random, so the lifetime and share of a mode that is scattered mostly that way can be far off.", "It would be 26% higher without four-phonon scattering, the same with one isotope of each element, and the same by relaxation times. Tunnelling between modes gives 94% of it, or 0.59 W/(m K), which is left out of the shares of the heat above. In grains of 100 nm, whose walls scatter every phonon, it is 0.62 W/(m K), or 98% as much. That includes 0.59 W/(m K) of tunnelling, which was calculated again with the walls' scattering added to the modes' widths. Of the heat in those grains, tunnelling aside, half is carried below 36 cm⁻¹ and nine tenths below 401, and the lowest three branches carry 57%. With tunnelling, the conductivity within such a grain is 0.63 W/(m K) along a, 0.64 along b and 0.60 along c. Tunnelling isn't calculated again for the mean values without four-phonon scattering and with one isotope of each element, but is held at 0.59 W/(m K).", "By the fitted force constants, the lowest optical mode at Γ is 32 cm⁻¹, moving the atoms mostly along b, with 44% of its kinetic energy on O (29% on O2 and 14% on O3), 39% on Rb (21% on Rb2 and 17% on Rb1) and 17% on Se; and the lowest mode of the waves that double the cell, at q = (0, 0, 1/2), is 21 cm⁻¹, moving the atoms mostly along b, with 48% of its kinetic energy on Rb (25% on Rb2 and 23% on Rb1), 28% on O (12% on O2 and 12% on O3) and 25% on Se. Under 40 cm⁻¹ the fit can be off by tens of cm⁻¹, and can hide a weak instability. A mode can be low because its atoms are heavy, so these shares needn't show which atom is held most loosely.", "At 600 K its phonons are strongly damped. Heat then also shifts their frequencies, which is left out, and can change the value by a third or more. The widths and the four-phonon share may be too high, and the conductivity too low, since the crystal has stiff bonds, with phonons up to 907 cm⁻¹, and where such bonds swing, as in a molecular ion, this method can overstate four-phonon scattering.", "A separate calculation of its harmonic spectrum, by frozen waves, found no imaginary mode at its own wavevectors.", "The remaining notes are on the crystal's structure and ground state.", "Learned potentials relaxed some other structures of this formula and put them higher, and DFT didn't calculate them, so one may still be lower."]}, "run_times": {"this_property": ["Drawing of randomly displaced supercells: 2 s on 4 vCPUs (AMD EPYC).", "r²SCAN single point, 25 runs: from 26 s (84 atoms, 2 k-points) to 3.8 min (140 atoms, 6 k-points) on 4 vCPUs, summing to 33 min.", "r²SCAN single point, 24 runs: from 6 s (84 atoms, 2 k-points) to 26 s (140 atoms, 4 k-points) on 16 vCPUs, summing to 5.1 min.", "r²SCAN single point, 5 runs (4 k-points): from 3 s (112 atoms) to 3 s (140 atoms) on one H100 GPU, summing to 16 s.", "r²SCAN DFPT permittivity and Born charges with their ground state (28 atoms, 24 k-points, further k-points of its own for the field's response): 67 s on 4 vCPUs (Intel Xeon Platinum 8259CL).", "phono3py and FourPhonon, phonon Boltzmann transport with three-phonon scattering and randomly sampled four-phonon processes, after a fit of force constants to given forces (28 atoms, 175 three-phonon q-points): 5.1 min on 16 vCPUs (AMD EPYC).", "Together these used 5.0 vCPU-hours and 16 s of an H100."]}}